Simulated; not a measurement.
{"formula": "Rb3Np2O5F2", "space_group": "Cmmm", "property": "relaxed structure and formation energy", "method": {"name": "r²SCAN+U (U = 1 eV on Np)", "program": "dft", "known_error": "On 18 oxides and halides of Np and Pu in our tests, each left out of the fit of its elements' energies, it missed measured formation enthalpies by 0.04 eV per atom on average, but, partly against estimated enthalpies, it put some halides 0.05 to 0.27 too low."}, "notes": ["A learned potential took the relaxation's first steps, and DFT finished it. No distortion of lower symmetry was looked for, except any that an order of spins or orbitals brings, so the crystal may be unstable against one.", "The values with spin–orbit coupling rest on a further run, with no atom moved and the spins started along c. All the others leave it out.", "The hull is built from a list of measured and predicted phases of these elements, in the same method. Most of those were relaxed by a learned potential and then loosely by DFT, which in a few left the potential's cell as it was.", "The energies of the metals with a U, and of O₂, F₂ and Cl₂, each have a shift that is fitted to measured formation enthalpies.", "In our tests on halides, partly against estimated enthalpies, the method favoured trivalent Np too much, by up to 0.25 eV per atom, which bears on the energy above the hull.", "A label such as Rb1 counts that element's sites, in the structure's order.", "The formation energy is relative to bcc Rb, Np's fitted energy, O₂'s fitted energy and F₂'s fitted energy.", "Our list of phases has no other structure of this formula, so none was compared.", "The moments on neptunium are the spins alone, without the orbital moment, which opposes the spin and is usually as large or larger. The real moments on neptunium, and their order, may be quite different, or they may vanish.", "Neptunium has no stable isotope, so this crystal is radioactive.", "The formation energy isn't corrected for spin–orbit coupling.", "In our tests on NpO₂ and PuO₂, the gap in r²SCAN+U was 0.9 to 1.4 eV too narrow (against the measured gaps in McCleskey et al., J. Appl. Phys. 113, 013515, 2013).", "With spin–orbit coupling a gap in r²SCAN+U is usually too narrow, so it needn't be nearer the real one than the gap without.", "r²SCAN+U can choose the wrong magnetic order, or give one to a crystal that really has none.", "With a U, an order of the f orbitals can distort a crystal far more than it really does."], "caution": "Some of these results are doubtful; see the notes after them.", "values": {"formation_energy_eV_per_atom": -3.055, "energy_above_hull_meV_per_atom": 53, "band_gap_eV": 1.89, "gap_is_direct": true, "least_direct_gap_eV": 1.89, "density_g_per_cm3": 6.41, "volume_Å3_per_atom": 18.33, "magnetic_order": "antiferromagnetic", "kind_of_order_is_decided_in_this_method": false, "net_moment_μB_per_formula_unit": 0.0, "band_gap_with_spin_orbit_eV": 1.59, "dimensions_of_bonding": 3, "is_polar": false, "nearest_neighbours_Å": {"Np–O": 2.1, "Np–F": 2.35, "Rb–F": 2.79, "Rb–O": 3.03}, "neighbours": {"Rb1 and Rb2": "12 O at 3.06 to 3.16 Å [RbO₁₂ cuboctahedron]", "Rb3 and Rb4": "5 F at 2.79 to 3.06 Å and 4 O at 3.03 Å", "Np1": "5 O (4 at 2.10 and 1 at 2.18 Å) and 1 F at 2.37 Å [NpO₅F octahedron, angles 87 to 93°]", "Np2": "5 O (1 at 2.17 and 4 at 2.23 Å) and 1 F at 2.35 Å [NpO₅F octahedron, angles 87 to 93°]", "O1, O2 and O3": "2 Np at 2.10 to 2.23 Å (174 to 180° apart) and 4 Rb at 3.03 to 3.16 Å", "F1 and F2": "1 Np at 2.35 to 2.37 Å and 5 Rb at 2.79 to 3.06 Å"}, "shortest_distances_of_other_pairs_Å": {"Rb–Np": 3.75}, "lowest_mixture_of_other_formulas": [{"formula": "NpO2", "space_group": "Fm-3m", "share_of_atoms": 0.375, "formation_energy_eV_per_atom": -3.662, "structure_is_from": "the Materials Project"}, {"formula": "RbF", "space_group": "Fm-3m", "share_of_atoms": 0.333, "formation_energy_eV_per_atom": -2.881, "structure_is_from": "the Materials Project"}, {"formula": "Rb2NpO4", "space_group": "I4/mmm", "share_of_atoms": 0.292, "formation_energy_eV_per_atom": -2.655, "structure_is_from": "the Materials Project"}], "energy_above_that_mixture_meV_per_atom": 53}, "structure": {"cell": {"a": 6.117, "b": 23.516, "c": 6.116}, "sites": [["Rb", "2a", 0, 0, 0], ["Rb", "2c", 0.5, 0, 0.5], ["Rb", "4i", 0, 0.1879, 0], ["Rb", "4j", 0, 0.312, 0.5], ["Np", "4i", 0, 0.4073, 0], ["Np", "4j", 0, 0.0923, 0.5], ["O", "2b", 0.5, 0, 0], ["O", "2d", 0, 0, 0.5], ["O", "16r", 0.2421, 0.4024, 0.2423], ["F", "4i", 0, 0.3064, 0], ["F", "4j", 0, 0.1921, 0.5]], "relaxed_in": "r²SCAN+U (U = 1 eV on Np)", "before_relaxation": {"source": "a calculated one from the Alexandria database", "space_group": "I4/mmm", "cell": {"a": 4.329, "c": 23.688}, "sites": [["Rb", "2a", 0, 0, 0], ["Rb", "4e", 0, 0, 0.1874], ["Np", "4e", 0, 0, 0.4085], ["O", "2b", 0, 0, 0.5], ["O", "8g", 0, 0.5, 0.0961], ["F", "4e", 0, 0, 0.3084]]}}, "notes_on_the_results": {"notes": ["The crystal's relaxation began in space group I4/mmm with 12 atoms in the primitive cell, and didn't keep that symmetry.", "Through its 5 O and 1 F, each Np shares corners with 5 Np (Np–O–Np 174 to 180°). That count leaves out Rb.", "The magnetic order is undecided, since the lowest states are too close to rank with confidence.", "The gap depends on the order: in r²SCAN+U and on the same k-points, another state, with a net moment of 1.0 μB per formula unit, has a gap that is 0.13 eV narrower.", "Occupations of the f shells' natural orbitals, out of 1 for each spin, with U = 1 eV on Np: Np1, majority 1.00, 0.99, 0.33, 0.29, 0.12 × 2, 0.08 and minority 0.20, 0.19, 0.12, 0.10, 0.09, 0.06, 0.00; Np2, majority 0.99 × 3, 0.15 × 2, 0.11, 0.00 and minority 0.11, 0.10, 0.09, 0.04 × 3, 0.00. These 5f orbitals are found without spin–orbit coupling, which would mix them, so the real states are combinations of them.", "The electrons with a U may settle in several states, and this is the lowest that a search found in this cell. The orbitals with a U have less symmetry than the starting structure, and the atoms were free to follow.", "The band gap is direct, at the zone-boundary point k = (0, 1, 0.5). The valence bands are as high at a point near k = (0, 0.83, 0.37), to within 0.01 eV. The conduction bands are as low at the zone-boundary point k = (0, 0, 0.5), to within 0.01 eV. Here k is in the reciprocal axes of the conventional cell."]}, "run_times": {"relaxation_and_ground_state": ["The learned potential PET-OMat, first guess at the structure, which DFT may not use (12 atoms): 8 s on 4 vCPUs (Intel Xeon).", "r²SCAN+U single point, 10 runs: from 32 s (12 atoms, 49 k-points, spin-polarised) to 4.3 min (24 atoms, 12 k-points, spin-polarised, light settings) on 4 vCPUs (Intel Xeon), summing to 20 min.", "r²SCAN+U single point, 15 runs (spin-polarised): from 25 s (12 atoms, 120 k-points, light settings) to 5.9 min (24 atoms, 50 k-points, light settings) on 16 vCPUs (Intel Xeon), summing to 34 min.", "r²SCAN+U search for the lowest filling of the orbitals, 3 runs (spin-polarised, light settings): from 4.0 min (24 atoms, 9 k-points) to 9.5 min (12 atoms, 25 k-points) on 4 vCPUs (Intel Xeon), summing to 19 min.", "r²SCAN+U relaxation, 12 runs (spin-polarised): from 5.0 min (24 atoms, 24 k-points, 6 steps) to 35 min (24 atoms, 50 k-points, 14 steps) on 16 vCPUs, summing to 2.9 h.", "r²SCAN+U single point, with its SCF unconverged (12 atoms, 49 k-points, spin-polarised): 4.8 min on 4 vCPUs (Intel Xeon).", "r²SCAN+U single point with band energies, 3 runs (24 atoms, spin-polarised): from 1.7 min (16 k-points, bands at 16 k-points) to 7.7 min (100 k-points, bands at 110 k-points) on 16 vCPUs (Intel Xeon), summing to 16 min.", "r²SCAN+U+SOC single point with band energies, 2 runs (24 atoms, 16 k-points): 14 min (bands at 16 k-points) and 2.7 h (with a search for the band edges over many further k-points) on 16 vCPUs (Intel Xeon).", "Together these used 108 vCPU-hours."]}}